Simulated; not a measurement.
{"formula": "YCuAl3", "space_group": "Pnma", "property": "orbital make-up of the electronic states", "method": {"name": "r²SCAN, with Löwdin's projections of the states", "program": "our DFT code", "known_error": "In our tests on 61 crystals, our DFT code and VASP agreed within 0.05 eV on a centre and 1 point on a share nine times in ten, but another choice of orbitals often changes a share by 10 to 60% of itself, and typically moves a centre by 0.1 eV, or by 0.3 for an early metal's d and 0.7 for a metal's p."}, "notes": ["Our DFT code projects the states on free atoms' orbitals, made orthogonal by Löwdin's method, and our own script averages over energy, so counts and shares are approximate.", "A shell's centre is the mean energy of the middle 80% of its filled states, over all its element's atoms, and its marks are the means around their 10% and 90% points. Its count includes its share of the bonds, so a formally empty shell has one too.", "Energies are from the Fermi level, and states are counted down to −12 eV, or −17 for Y 4d and Al 3p. A shell may have gaps between its marks, so its centre is a mean and needn't be a level. Weight in a distant band can pull a mark far out, and the centre too.", "Densities of states are of both spins, and are converged to about 5%, except beside narrow peaks and in dips. Those at the Fermi level are averaged over about 0.1 eV, so beside a steep edge they take in its tail.", "The rest of the states lies in shells that aren't named, such as most elements' outer s, or in no orbital, as between the atoms. Most metals' empty p shells aren't projected on, so their neighbours' counts and shares take in part of that weight.", "The d shell of Y is wide enough to take in part of the neighbours' states, so its weight in the filled states and at the Fermi level can be too high."], "values": {"filled_shells": {"Y 4d": {"electrons_per_atom": 2.3, "centre_eV": -2.1, "lower_mark_eV": -5.8, "upper_mark_eV": -0.4}, "Cu 3d": {"electrons_per_atom": 9.7, "centre_eV": -4.34, "lower_mark_eV": -5.1, "upper_mark_eV": -3.3}, "Al 3p": {"electrons_per_atom": 2.3, "centre_eV": -3.49, "lower_mark_eV": -7.6, "upper_mark_eV": -0.9}}, "states_at_the_fermi_level_per_eV_per_atom": 0.27, "mean_states_per_eV_per_atom_in_ranges_from_the_fermi_level": {"−1.5 to 0 eV": 0.39, "−0.3 to 0 eV": 0.29, "0 to 0.3 eV": 0.25, "0 to 1.5 eV": 0.38}, "shares_at_the_fermi_level_percent": {"Y 4d": 45, "Al 3p": 36, "Cu 3d": 4, "the rest": 15}, "states_at_the_fermi_level_per_eV_per_atom_of_its_element": {"Y 4d": 0.61, "Cu 3d": 0.059, "Al 3p": 0.16}}, "structure": {"cell": {"a": 8.25, "b": 4.04, "c": 10.68}, "sites": [["Y", "4c", 0.1792, 0.25, 0.0026], ["Cu", "4c", 0.1101, 0.25, 0.3614], ["Al", "4c", 0.0604, 0.25, 0.5893], ["Al", "4c", 0.3579, 0.25, 0.7173], ["Al", "4c", 0.388, 0.25, 0.2844]], "relaxed_in": "r²SCAN", "starting_structure": "a calculated one from the Alexandria database"}, "ground_state": {"method": "r²SCAN", "program": "our DFT code", "energy_above_hull_meV_per_atom": 29, "magnetic_order": "none"}, "notes_on_the_results": {"notes": ["Within 1.5 eV of the Fermi level the density of states, per eV and atom and averaged over about 0.1 eV, is highest (0.52) at +0.90 eV. Within 1.5 eV of the Fermi level it is lowest (0.24) at +0.20 eV.", "The remaining notes are on the crystal's structure and ground state.", "The crystal lies 29 meV per atom above another structure of this formula, one built by analogy with a form of HoCuAl₃, in space group I4mm."]}, "run_times": {"this_property": ["Our DFT code, r²SCAN single point with density of states (20 atoms, 180 k-points, 768-point k-mesh for the density of states): 43 s on 16 vCPUs (AMD EPYC)."]}}